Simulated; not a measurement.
{"material": "amorphous SiO₂/largely crystalline HfO₂ with an oxide layer of 75% Nd and 25% In", "family": "dipole layers between amorphous silica and largely crystalline hafnia", "design": {"dopant": "In", "codopant": "Nd", "share": 75}, "added_cations_1e14_per_cm2": {"In": 1.81, "Nd": 5.44}, "method": "Learned potentials made this structure. NEP89 quenched the two films, and PET-MAD relaxed them, and then, with every mass set to 25 u, melted the middle of the stack at 5000 K, held it at 3200 K for 4.5 ps, cooled it to 1400 K in 9 ps and then to 100 K, and relaxed it. r²SCAN in our DFT code at 500 eV (PAW, Γ point, dipole correction) then relaxed it for up to 12 steps, towards 0.12 eV/Å. Atoms tagged 0 stayed where the potentials put them, and those tagged 2 moved as one body. The undoped stacks' and crystalline oxides' values were calculated beforehand in our DFT code, with the same PAW files. A threshold shift is the vacuum step of a blank, which is the same stack with a layer of HfO₂, less this stack's. The learned potential is poor for open 4f shells, so it melted La in place of Nd, and only the DFT relaxation tells the two apart. There Nd is trivalent, with its 4f electrons held in the core, so their levels are left out of the gap.", "check_against_measurements": "This method missed its check: for six elements, differences between mean shifts were 0.32 V off, where 0.25 was allowed and predicting no change gives 0.44. That supports a large change's direction, and not its size. The other quantities are unchecked. No measured shift was compared for In. No measured shift was compared for Nd.", "limits": "There is no silicon channel, gate metal or fixed charge, and the layer was put at the interface by hand. The potentials have no explicit long-range electrostatics. PET-MAD's energies favour large dipoles more than r²SCAN's do, so it probably exaggerates differences between layers. The slab's free faces can set its gap. The melt's height is fixed by an assumed volume for each oxide, which the added thickness mostly repeats.", "note": "This is one small glass. Its step scatters from glass to glass by 0.6 to 1.2 V, depending on the layer, so only the mean of many is a prediction. A state's shares are as our DFT code divides it among the atoms, and another division would give other shares.", "caution": "Some of these results are doubtful; see the notes after them.", "zero_of_the_shifts": "The blank only adds HfO₂ to HfO₂, which should shift nothing, yet its vacuum step lies 0.26 ± 0.05 V from that of the stack with no layer, for an unknown cause. So the zero of these shifts is unsure by about that much, and those from the blank were mostly more negative than the measured ones.", "threshold_shift_of_all_cells_V": {"mean": -0.506, "standard_error": 0.07, "cells": 128, "mean_from_the_stack_with_no_layer": -0.242}, "r2SCAN": {"vacuum_step_hafnia_less_silica_eV": -0.723, "slab_gap_eV": 3.449, "highest_filled_state_shares": {"O": 0.95, "Si": 0.0, "Hf": 0.02, "Nd": 0.02, "In": 0.0}, "lowest_empty_state_shares": {"O": 0.53, "Si": 0.07, "Hf": 0.04, "Nd": 0.01, "In": 0.35}, "threshold_shift_V": -0.973, "largest_force_left_eV_per_angstrom": 0.207, "dopants": {"In": {"effective_coordination_number": 4.14, "oxygen_bond_angstrom": 2.087, "share_of_its_oxygens_on_Si": 0.33, "share_of_its_oxygens_on_Hf": 0.67}, "Nd": {"effective_coordination_number": 5.14, "oxygen_bond_angstrom": 2.388, "share_of_its_oxygens_on_Si": 0.19, "share_of_its_oxygens_on_Hf": 0.81}}, "Si_O_Si_bridges": 45, "oxygens_on_one_Si": 6, "O_O_bonds": 0}, "structure_from_the_learned_potentials": {"cell_angstrom": [10.5, 10.5, 29.0], "elements": "O O O O O Si Si O O O O O O O Si O O Si O O O Si Si Si Si O O Si O O O Si O Si O O O O O O O Si O O O Si O Si O O Si Si O O Si O Si O O Si Si O O O Si O Si O O Si O Si O O O O Hf Hf O Hf Hf O O O O O O O O Hf O O Hf Hf O Hf O Hf Hf O O O Hf O Hf Hf O Hf O Hf O O O O Hf O Hf Hf O Hf O Hf O Hf O O O O O O O O O O O O O O O Hf Hf Hf O O Nd O O Nd Nd In O O O Nd O O Nd O In O O O O Nd", "tags": "00010000110000011110000101110100111110010010011010111110110100111001111021121221221111122221212221111121122211212212122211121112221211222121211211111111111111111111", "positions_angstrom": [[8.595, 2.858, 5.014], [7.49, 2.323, 7.325], [4.572, 2.184, 7.609], [5.695, 8.569, 12.099], [8.938, 7.068, 8.266], [7.246, 3.088, 5.916], [4.482, 1.883, 6.02], [7.182, 4.684, 6.198], [9.489, 2.302, 11.993], [4.738, 0.095, 9.299], [0.291, 10.341, 7.679], [3.583, 8.041, 5.563], [9.866, 8.601, 5.973], [5.073, 6.066, 6.127], [10.054, 2.414, 5.617], [10.18, 4.611, 11.365], [1.969, 5.593, 11.854], [4.707, 1.706, 9.117], [3.806, 3.78, 12.221], [5.875, 2.416, 5.336], [7.478, 7.368, 6.164], [3.532, 6.531, 6.167], [8.811, 2.454, 8.247], [4.239, 7.91, 11.726], [6.568, 6.095, 6.701], [8.962, 3.495, 9.492], [2.162, 10.424, 9.941], [3.62, 2.231, 12.663], [2.935, 6.519, 7.687], [3.398, 4.892, 9.762], [10.207, 0.818, 5.279], [3.209, 9.513, 6.15], [4.497, 6.287, 11.714], [9.863, 8.788, 11.571], [2.247, 1.558, 12.022], [0.79, 2.372, 10.023], [8.923, 1.105, 9.127], [2.65, 5.409, 5.353], [6.499, 6.269, 8.322], [5.984, 2.25, 9.95], [4.184, 0.282, 5.775], [2.167, 3.931, 5.894], [1.004, 5.795, 9.403], [8.343, 9.506, 7.792], [10.048, 2.59, 7.227], [7.636, 6.87, 9.319], [3.344, 2.236, 9.802], [9.527, 10.202, 8.689], [7.87, 5.945, 10.571], [0.786, 3.398, 5.191], [3.446, 5.119, 11.372], [2.07, 1.472, 10.402], [9.844, 9.388, 10.05], [3.811, 8.31, 10.173], [0.633, 5.9, 10.984], [2.064, 4.099, 7.528], [3.445, 9.603, 9.296], [3.124, 8.427, 12.704], [1.741, 9.798, 5.555], [10.0, 3.074, 10.717], [8.673, 8.107, 6.997], [3.147, 9.31, 7.753], [10.498, 7.288, 11.447], [7.062, 0.221, 11.37], [6.997, 9.071, 11.296], [3.262, 2.797, 5.489], [2.335, 5.307, 8.599], [7.088, 8.341, 9.857], [6.968, 2.782, 12.36], [6.277, 1.659, 11.449], [3.295, 1.95, 14.197], [0.245, 10.005, 6.089], [3.944, 2.732, 23.919], [8.032, 9.029, 15.506], [2.269, 1.94, 16.816], [1.502, 2.731, 23.979], [3.693, 1.31, 19.801], [2.651, 4.481, 23.554], [9.152, 7.98, 21.965], [9.67, 8.468, 16.625], [0.063, 6.23, 22.455], [9.192, 9.736, 23.915], [0.28, 4.532, 16.879], [2.862, 6.118, 19.241], [8.188, 1.157, 19.007], [4.757, 9.856, 20.253], [4.612, 1.106, 18.068], [9.192, 2.735, 23.918], [6.75, 2.733, 23.972], [2.65, 0.98, 23.553], [6.431, 0.983, 22.154], [3.374, 10.293, 15.847], [7.897, 4.482, 23.546], [4.185, 4.619, 19.773], [1.502, 9.729, 23.978], [0.065, 2.732, 22.449], [9.154, 0.989, 21.961], [1.928, 10.434, 17.267], [10.113, 0.76, 19.426], [7.928, 6.368, 20.076], [9.178, 3.277, 15.042], [2.798, 3.2, 19.577], [2.651, 7.979, 23.555], [5.38, 6.832, 14.765], [9.447, 7.654, 19.826], [5.313, 6.233, 22.445], [6.427, 4.483, 22.155], [7.898, 7.982, 23.547], [10.33, 10.394, 17.586], [4.387, 1.608, 16.036], [3.904, 0.983, 21.967], [10.211, 9.534, 20.335], [6.751, 6.233, 23.971], [3.944, 9.735, 23.925], [4.06, 8.032, 19.71], [3.902, 7.987, 21.968], [4.89, 5.393, 16.093], [7.9, 0.983, 23.544], [1.179, 0.982, 22.163], [0.066, 9.73, 22.448], [0.124, 6.201, 20.425], [6.775, 6.462, 18.532], [10.261, 2.682, 20.19], [5.313, 2.732, 22.446], [8.294, 4.486, 18.158], [4.855, 3.547, 15.611], [1.85, 0.672, 19.239], [1.177, 4.483, 22.168], [1.504, 6.23, 23.986], [3.947, 6.233, 23.922], [5.257, 6.34, 20.33], [6.752, 9.733, 23.973], [8.203, 8.213, 18.194], [0.09, 7.295, 18.097], [9.148, 4.488, 21.962], [3.9, 4.487, 21.965], [9.192, 6.232, 23.926], [5.292, 2.817, 20.313], [1.179, 7.977, 22.166], [8.913, 4.815, 16.254], [5.313, 9.734, 22.449], [7.302, 7.191, 14.766], [7.86, 5.663, 13.71], [6.429, 7.984, 22.156], [0.854, 4.518, 19.095], [2.764, 8.794, 18.346], [5.336, 4.966, 18.138], [1.241, 3.135, 15.235], [7.848, 3.308, 19.997], [7.902, 4.591, 12.045], [7.024, 6.025, 16.467], [9.331, 6.73, 15.647], [5.475, 7.981, 18.273], [2.016, 9.976, 13.878], [2.963, 5.701, 16.299], [0.022, 9.758, 12.635], [8.861, 1.172, 13.941], [0.406, 1.078, 14.747], [2.013, 7.154, 17.277], [4.851, 1.311, 12.167], [8.31, 8.599, 12.149], [1.13, 8.764, 16.014], [6.203, 0.867, 15.867], [6.64, 10.215, 17.721]]}, "structure_after_r2SCAN": {"cell_angstrom": [10.5, 10.5, 29.0], "elements": "O O O O O Si Si O O O O O O O Si O O Si O O O Si Si Si Si O O Si O O O Si O Si O O O O O O O Si O O O Si O Si O O Si Si O O Si O Si O O Si Si O O O Si O Si O O Si O Si O O O O Hf Hf O Hf Hf O O O O O O O O Hf O O Hf Hf O Hf O Hf Hf O O O Hf O Hf Hf O Hf O Hf O O O O Hf O Hf Hf O Hf O Hf O Hf O O O O O O O O O O O O O O O Hf Hf Hf O O Nd O O Nd Nd In O O O Nd O O Nd O In O O O O Nd", "tags": "00010000110000011110000101110100111110010010011010111110110100111001111021121221221111122221212221111121122211212212122211121112221211222121211211111111111111111111", "positions_angstrom": [[8.595, 2.858, 5.014], [7.49, 2.323, 7.325], [4.572, 2.184, 7.609], [5.665, 8.84, 11.948], [8.938, 7.068, 8.266], [7.246, 3.088, 5.916], [4.482, 1.883, 6.02], [7.182, 4.684, 6.198], [9.601, 2.227, 11.966], [4.768, 0.126, 9.294], [0.291, 10.341, 7.679], [3.583, 8.041, 5.563], [9.866, 8.601, 5.973], [5.073, 6.066, 6.127], [10.054, 2.414, 5.617], [10.218, 4.61, 11.39], [2.046, 5.6, 11.818], [4.792, 1.737, 9.116], [4.075, 3.927, 12.009], [5.875, 2.416, 5.336], [7.478, 7.368, 6.164], [3.532, 6.531, 6.167], [8.811, 2.454, 8.247], [4.248, 8.063, 11.723], [6.568, 6.095, 6.701], [8.987, 3.495, 9.488], [2.182, 10.557, 9.888], [3.796, 2.433, 12.511], [2.935, 6.519, 7.687], [3.465, 4.982, 9.7], [10.207, 0.818, 5.279], [3.209, 9.513, 6.15], [4.558, 6.455, 11.655], [9.94, 8.793, 11.579], [2.39, 1.708, 11.974], [0.868, 2.5, 9.988], [8.938, 1.107, 9.12], [2.65, 5.409, 5.353], [6.499, 6.269, 8.322], [6.104, 2.276, 9.896], [4.184, 0.282, 5.775], [2.167, 3.931, 5.894], [1.005, 5.77, 9.404], [8.343, 9.506, 7.792], [10.048, 2.59, 7.227], [7.642, 6.871, 9.325], [3.455, 2.33, 9.8], [9.527, 10.202, 8.689], [7.855, 5.95, 10.585], [0.786, 3.398, 5.191], [3.557, 5.266, 11.288], [2.141, 1.601, 10.357], [9.836, 9.395, 10.062], [3.719, 8.391, 10.183], [0.674, 5.89, 10.989], [2.064, 4.099, 7.528], [3.441, 9.675, 9.282], [3.175, 8.522, 12.764], [1.741, 9.798, 5.555], [10.026, 3.074, 10.716], [8.673, 8.107, 6.997], [3.147, 9.31, 7.753], [10.496, 7.265, 11.42], [7.226, 0.308, 11.329], [7.054, 9.174, 11.245], [3.262, 2.797, 5.489], [2.335, 5.307, 8.599], [7.158, 8.367, 9.852], [7.117, 2.888, 12.327], [6.443, 1.748, 11.413], [3.465, 2.413, 14.051], [0.245, 10.005, 6.089], [4.268, 3.352, 23.539], [8.444, 9.669, 15.045], [2.559, 2.5, 16.586], [1.826, 3.351, 23.6], [3.933, 1.989, 19.478], [2.976, 5.1, 23.174], [9.476, 8.6, 21.585], [9.966, 9.123, 16.321], [0.387, 6.85, 22.075], [9.517, 10.355, 23.536], [0.778, 5.2, 16.335], [3.123, 6.648, 18.794], [8.434, 1.818, 18.756], [5.155, 10.475, 19.881], [4.886, 1.701, 17.776], [9.516, 3.355, 23.538], [7.075, 3.352, 23.593], [2.975, 1.6, 23.173], [6.756, 1.603, 21.775], [3.648, 10.824, 15.585], [8.222, 5.102, 23.167], [4.499, 5.242, 19.368], [1.826, 10.349, 23.598], [0.389, 3.352, 22.07], [9.478, 1.608, 21.582], [2.187, 11.015, 16.99], [10.36, 1.396, 19.144], [8.241, 6.921, 19.648], [9.465, 3.605, 14.932], [3.076, 3.839, 19.221], [2.975, 8.599, 23.176], [6.006, 7.188, 14.202], [9.766, 8.245, 19.458], [5.637, 6.853, 22.065], [6.752, 5.103, 21.776], [8.222, 8.601, 23.168], [10.581, 10.999, 17.324], [4.722, 2.113, 15.765], [4.228, 1.603, 21.588], [10.521, 10.136, 19.981], [7.076, 6.853, 23.591], [4.269, 10.355, 23.545], [4.352, 8.689, 19.369], [4.227, 8.606, 21.588], [5.393, 5.919, 15.66], [8.225, 1.603, 23.165], [1.504, 1.601, 21.784], [0.391, 10.35, 22.069], [0.437, 6.784, 20.05], [7.051, 7.175, 18.142], [10.572, 3.346, 19.821], [5.638, 3.352, 22.066], [8.928, 5.027, 17.784], [5.244, 4.033, 15.288], [2.133, 1.273, 18.958], [1.502, 5.103, 21.788], [1.828, 6.85, 23.606], [4.271, 6.853, 23.542], [5.526, 6.979, 19.946], [7.076, 10.353, 23.593], [8.49, 8.925, 17.875], [0.377, 7.869, 17.743], [9.473, 5.108, 21.583], [4.224, 5.106, 21.586], [9.517, 6.852, 23.547], [5.614, 3.466, 19.935], [1.504, 8.596, 21.787], [9.332, 5.391, 15.851], [5.637, 10.353, 22.07], [7.864, 7.738, 14.309], [8.463, 5.84, 13.773], [6.753, 8.603, 21.776], [1.119, 5.128, 18.654], [3.003, 9.373, 18.08], [5.744, 5.568, 17.778], [1.388, 3.389, 14.939], [8.212, 4.073, 19.638], [8.04, 4.728, 12.173], [7.439, 6.686, 16.175], [9.713, 7.395, 15.295], [5.76, 8.689, 17.932], [2.158, 10.262, 13.735], [3.59, 6.545, 15.869], [0.175, 9.701, 12.621], [8.904, 1.491, 14.097], [0.581, 1.29, 14.694], [2.34, 7.69, 16.93], [4.998, 1.425, 12.124], [8.328, 8.597, 12.181], [1.443, 9.306, 15.761], [6.584, 1.383, 15.67], [6.876, 10.887, 17.7]]}, "notes_on_the_results": {"known_limit": "Where our DFT code holds a lanthanide's 4f shell in the core, it uses pslibrary's PAW files with an added f projector. That projector was set by agreement with VASP, so a repeat in VASP isn't wholly independent. "}, "run_times": ["melt and quench of 2 cells with the learned potential PET-MAD, 64 runs (164 atoms): 2,383 to 6,488 s each on 4 vCPUs (AMD EPYC, Intel Xeon).", "r²SCAN relaxation in our DFT code, 128 runs (164 atoms): 178 to 1,226 s each on 16 vCPUs (AMD EPYC, Intel Xeon).", "HSE06 single point in our DFT code, 4 runs (164 atoms): 500 to 1,017 s each on 16 vCPUs (AMD EPYC, Intel Xeon)."]}